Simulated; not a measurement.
{"formula": "SrPtAuAl2", "space_group": "P4/nmm", "property": "electric field gradients and quadrupole couplings", "method": {"name": "r²SCAN", "program": "dft", "known_error": "These runs use's own PAW data, which differ from the ground state's."}, "notes": ["The gradients are for atoms at rest. Vzz is the tensor's principal value of largest size. A coupling is the size of eQVzz/h, for the isotope's tabulated quadrupole moment Q (Stone, IAEA, INDC(NDS)-0833, 2021). A site's number counts its element's sites in the structure's order.", "Spin–orbit coupling is left out, which can move the gradients at and beside Pt and Au. In our tests it moved some heavy elements' by next to nothing, and Bi's in Bi₂Se₃ by over half.", "At Sr, Pt, Al1 and Al2, a coarser mesh of k-points may change the gradient by up to a quarter, or by 0.04 × 10²¹ V/m² where it is small.", "We haven't compared a gradient at Pt with measurement, so the known error doesn't cover it."], "structure": {"origin_choice": 2, "cell": {"a": 4.483, "c": 10.215}, "sites": [["Sr", "2c", 0.25, 0.25, 0.25], ["Pt", "2c", 0.25, 0.25, 0.6227], ["Au", "2a", 0.75, 0.25, 0], ["Al", "2b", 0.75, 0.25, 0.5], ["Al", "2c", 0.25, 0.25, 0.8677]], "relaxed_in": "r²SCAN", "starting_structure": "a calculated one from the Open Quantum Materials Database"}, "values": {"sites": {"Sr": {"Vzz_1e21_V_per_m2": 2.55, "asymmetry": 0.0, "isotope": "87Sr", "quadrupole_coupling_size_MHz": 18.8, "highest_NQR_line_MHz": 3.14}, "Pt": {"Vzz_1e21_V_per_m2": -2.21, "asymmetry": 0.0}, "Au": {"Vzz_1e21_V_per_m2": 8.85, "asymmetry": 0.0, "Vzz_axis": "along c", "isotope": "197Au", "quadrupole_coupling_size_MHz": 117, "highest_NQR_line_MHz": 58.5}, "Al1": {"Vzz_1e21_V_per_m2": 0.5, "asymmetry": 0.0, "isotope": "27Al", "quadrupole_coupling_size_MHz": 1.78, "highest_NQR_line_MHz": 0.535}, "Al2": {"Vzz_1e21_V_per_m2": -1.11, "asymmetry": 0.0, "isotope": "27Al", "quadrupole_coupling_size_MHz": 3.93, "highest_NQR_line_MHz": 1.18}}}, "ground_state": {"method": "r²SCAN", "program": "dft", "energy_above_hull_meV_per_atom": 41, "magnetic_order": "none"}, "notes_on_the_results": {"notes": ["By Löwdin's projections in the DFT code, Au's d orbitals hold 9.61 electrons, and dxy + dx²−y² − (dxz + dyz)/2 − dz² is 0.00, with z along the axis of Vzz. These counts move charge from anions to cations, so they compare only between sites with like neighbours, and to about 0.03 electron. A positive imbalance makes Vzz more positive, but uneven p orbitals, which aren't counted, often outweigh it.", "The gradient at Pt is what is left of large parts that cancel.", "The gradient at Au is less sure than the known error says. Those of linear gold(I) were 11 to 38% too small, and those of square-planar gold(III) up to 1.9 mm/s off, most of all where the measured one is near zero."]}, "run_times": {"this_property": ["r²SCAN single point with electric field gradients (10 atoms, 1,960 k-points): 53 s on 4 vCPUs (Intel Xeon).", "r²SCAN single point with electric field gradients on a coarser k-mesh as a check (10 atoms, 968 k-points): 48 s on 4 vCPUs (Intel Xeon).", "r²SCAN single point (10 atoms, 432 k-points): 19 s on 4 vCPUs (AMD EPYC).", "Together these used 8.0 vCPU-minutes."]}}